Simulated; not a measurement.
{"film": "amorphous Ga–Zn oxide (Ga:Zn = 2:1)", "defect": "one added H", "series": "Added H atoms in amorphous Ga–Zn oxide (Ga:Zn = 2:1), from site to site", "method": "Plane-wave PAW DFT in our DFT code, at the one k-point (¼, ¼, ¼) and at the film's own fixed lattice. r²SCAN found the structures, with the middle of a smooth cutoff at 330 eV in the searches and then at 540 eV. HSE06, DD-PBE0 and HISS are single points at those structures, at 510 eV. DD-PBE0 has 1/ε∞ = 0.313 of exact exchange, by the film's calculated ε∞, and HISS is a double range-separated hybrid. An even number of electrons was relaxed without spin, and then tested for a lower magnetic state in r²SCAN, but in the hybrids only at saddles with a narrow gap. \"HSE06, relaxed\" is no single point, but has each structure converged again in HSE06. At each charge DFT relaxed starting structures about the site, and for a full shell that stayed there a learned potential proposed more. The lowest form at the site was taken, which needn't be the lowest in the cell. Where hops were searched, it then settled, step by step, into any lower minimum that it reaches with its electrons kept, either over less than 0.2 eV or, if that minimum is no hop away, by a way no higher than its lowest hop. Values are for the settled form unless they say otherwise. H was searched throughout one sphere, of radius 3.5 Å about an O, so its forms lie at different places. At +1 it's a hydroxyl. At −1 it was searched as H⁻ on metal, and separately as a hydroxyl beside two electrons that metals trap within 4.2 Å of the H, and a level takes the lower of those in each method unless it says otherwise. That second search mostly began by drawing two metals together as the O between them made way. It had no learned potential, hops or settling, so how fast its form arises is unknown, and charge 0 wasn't started from it. A formation energy has the Fermi level at the conduction edge, counts O from ½O₂ and H from ½H₂ at rest, and has Kumagai and Oba's correction for a charge's images. A level (q/q′) is the Fermi level at which those charges tie. Levels are counted from the same method's conduction edge in the perfect cell, with its atoms at rest, so a negative one is in the gap and a positive one in the band. That edge is at Γ, from a 2×2×2 mesh. Electrons that spread over more than a quarter of the atoms are the band's, and give no value. Atoms' shares and charges, lengths and harmonic wavenumbers are r²SCAN's. A free energy adds the ideal gas and three modes for each atom that comes or goes, and no other change in the film's vibrations or edges. To see whether the glass itself had relaxed, each full shell's form was undone, with any missing O put back in the best of up to 25 holes. A form one hop away wasn't, and may include such a gain. It's the end of one of the lowest few hops, and others may end lower. In, Ga and Zn count as bonded to O within 2.65, 2.35 and 2.5 Å, and to H within 2.45, 2.2 and 2.25. A bond to O is broken or made if it passes that by 0.15 Å on both sides. Coordinates are in Å from the O, the vacant site, the H or the middle of two H.", "film's_making": "The film is modelled by 8 cubic, periodic and stoichiometric cells of 168 atoms, with no surface and no hydrogen of their own. A learned potential cooled each from a melt, at 10 K/ps from 1,900 to 700 K, at no pressure. r²SCAN relaxed the cells to zero pressure, though a cube keeps a shear stress of about 1 GPa, and aged them: it put a vacancy (neutral, and +2) or a proton at each O, or a hydride beside each metal atom, relaxed, undid that and relaxed again, and kept any form that was over 0.04 eV lower with no O–O or metal–metal bond. A wider search can still find lower ones. A sputtered or ALD film isn't made so, and its structure may differ.", "known_errors": "At 34 sites r²SCAN's search was repeated with twice the effort and another seed. Of their 60 forms, 49 kept their energy within 0.05 eV. Seven came out lower, by up to 0.4 eV (about 30% of r²SCAN's gap), and four higher, by up to 0.75. Forms in five compositions were relaxed again in cells eight times as large, in r²SCAN at the lower cutoff and with no new search. Some bare vacancies then gave their electrons to the band, and fell by 0.4 to 1.5 eV (30% of r²SCAN's gap or more), so the small cell can hold forms that a film wouldn't. They were all three neutral ones whose filled level lay within 0.3 eV of the conduction edge, three of 13 from there to 0.7, and seven of nine at +1 within 0.6, but none of 13 deeper forms. With electrons kept at the defect, 39 levels moved by 0.05 eV (root mean square; 4% of that gap), and 81 formation energies by 0.06, but 20 others, in which more than five atoms move over 0.5 Å, by 0.18 (15%). At the same structures, 16 r²SCAN levels differed in VASP by 0.04 eV, and 40 formation energies by 0.07 (root mean squares; 3 and 5% of the gap). From each method's conduction edge, 29 levels lay on average 0.57 eV higher in r²SCAN than in the RPA with G₀W₀'s edge, and 0.40 higher in HSE06 (19 and 14% of G₀W₀'s gap). DD-PBE0's and HISS's differed from the RPA's by 2 and 5% of it (root mean squares), though their gaps are 17% wider. Those tests were made before the hydroxyl was searched at −1. With about twice the starts its energy stayed within 0.05 eV at 17 of 24 sites, fell at six, by up to 0.3 eV (about 25% of r²SCAN's gap), and rose at one, by 0.4. A site then also starts from the whole cell's other minima, which lowered about one in eight, by a median of 0.3 eV and up to 1.2. Others may be missed by as much. In cells eight times as large, 20 forms with two electrons trapped beside one H were relaxed again too. Five of the nine whose filled level lay over r²SCAN's conduction edge or within 0.3 eV of it gave them to the band, but none of 11 deeper ones. With their electrons kept, their levels moved by 0.05 eV (root mean square; 3% of r²SCAN's gap). With the hydroxyl, 13 r²SCAN levels differed in VASP by 0.02 eV (2% of the gap), and 11 lay on average 0.57 eV over the RPA's, HSE06's 0.36 over, DD-PBE0's 0.04 under and HISS's 0.06 over (19, 12, 1 and 2% of G₀W₀'s gap). The correction for images puts its whole charge at the H, which by a model of two point charges lowers its level by about 0.02 eV.", "lab_check": "We found no measured thermodynamic level or formation energy of this defect in an amorphous film, so those and their trends with composition are unchecked. r²SCAN and HSE06 make H a shallow donor in crystalline ZnO, In₂O₃ and β-Ga₂O₃, as H or muonium is observed to be, while DD-PBE0 and HISS put its (+1/−1) level 0.3 eV under β-Ga₂O₃'s conduction edge. In dense amorphous InGaZnO₄ each method makes the lowest H⁺ stabler than the lowest H⁻ up to the conduction edge, in all eight cells, and in HSE06 no neutral atom was stable at any of 58 sites, as measured carriers and muons imply. A hydroxyl beside two trapped electrons, which was searched after that check, is stabler than the cell's lowest H⁺ at the edge in one of them in DD-PBE0 and HISS, and in none in r²SCAN or HSE06. With no bar set, H⁻'s filled level there (at the 50 or so sites where it stood out from the valence band) was on average 27% shallower in HSE06 than a measured state that grows with H but may be OH's, and 3 to 6% deeper in HISS and DD-PBE0. Five of hydrogen's harmonic wavenumbers in crystalline ZnO and In₂O₃ were 5.3% from measured ones in r²SCAN (root mean square, with the stretches' anharmonicity taken out), which just misses our bar of 5%. HSE06's gap of amorphous InGaZnO₄ is 21% under measured ones, and DD-PBE0's and HISS's are 8 to 9% over.", "cell": {"atoms": "Ga48 Zn24 O96", "side_Å": 12.84, "film's_density_g/cm³": 5.08}, "site": "cell 6, site 94, an O that was chosen at random, apart from its cell's others", "cell's_gap_eV": {"r²SCAN": 2.04, "HSE06": 3.28, "DD-PBE0": 4.63, "HISS": 4.24, "HSE06, relaxed": 3.31}, "calculated_static_permittivity_in_the_correction": 10.4, "charges": [{"charge": "+1", "starting_structures": "58, of which 9 went to another place or bonding", "hydrogen_is": "a hydroxyl", "hydrogen": [{"nearest_O_Å": 1.0, "next_O_Å": 1.66, "between_those_O_Å": 2.64, "nearest_O's_metals": "Ga at 1.90 Å (4 O), Ga at 1.93 Å (4 O)", "Bader_charge_e": 0.63}], "from_the_chosen_site_Å": 2.9, "film's_change": {"furthest_move": "O by 0.32 Å"}, "atoms_within_3.5_Å_xyz": "H 0.00 0.00 0.00; O 0.13 0.97 -0.19; O -0.61 -1.43 0.59; Ga -1.67 1.66 -0.33; Zn -1.36 -0.33 2.02; Ga 1.05 -2.21 0.44; Ga 1.62 1.95 0.49; O 2.47 -1.11 0.86; O -2.59 0.89 1.05; O -2.22 0.91 -1.94; O -0.08 0.69 3.11; O 1.72 -2.48 -1.29; Zn -2.09 -2.61 -0.12", "H's_wavenumbers_cm⁻¹": [3017, 1196, 867], "formation_energy_eV": {"r²SCAN": -0.09, "HSE06": 0.17, "DD-PBE0": 0.71, "HISS": 0.52, "HSE06, relaxed": 0.19}, "of_which_the_images'_correction_in_r²SCAN_eV": 0.15, "to_add_for_a_free_energy_eV": {"for its H, against 0.05 bar of H₂": {"100 °C": 0.43}}}, {"charge": "0", "searched_without": "any start from the hydroxyl beside trapped electrons, which with one electron may be a form too, and the lowest", "starting_structures": "2, of which 2 gave electrons to the conduction band", "no_form": "r²SCAN found none here, and the hybrids weren't tried."}, {"charge": "−1", "searched_as": "H⁻ on metal", "starting_structures": "45, of which 9 went to another place or bonding", "hydrogen_is": "H on metal", "hydrogen": [{"nearest_O_Å": 2.401, "its_metals": "Ga at 1.59 Å (4 O)", "Bader_charge_e": -0.44}], "from_the_chosen_site_Å": 2.14, "film's_change": {"furthest_move": "Ga by 0.32 Å"}, "atoms_within_3.5_Å_xyz": "H 0.00 0.00 0.00; Ga -0.24 0.69 1.42; O -0.44 -1.42 -1.88; O -1.25 2.14 0.51; Ga 2.47 0.42 0.45; O -0.28 -0.96 2.40; O 2.17 -1.43 0.36; Zn 0.84 -2.38 -0.73; O 1.51 1.39 1.66; Ga -2.23 -1.23 -1.47; O -2.99 -0.34 0.01; Ga -2.74 1.49 -0.33; Ga 0.68 -0.60 -3.10; O -2.21 1.18 -2.04; O 2.91 1.09 -1.18; O -0.54 -3.26 0.45; O 0.58 1.25 -3.21", "H's_wavenumbers_cm⁻¹": [1816, 830, 608], "highest_filled_Kohn–Sham_level_with_over_8%_on_H,_where_near_or_over_the_valence_edge_eV": {"r²SCAN": -1.48, "HSE06": -2.44, "DD-PBE0": -3.71, "HISS": -3.25, "HSE06, relaxed": -2.42}, "formation_energy_eV": {"r²SCAN": 0.97, "HSE06": 0.78, "DD-PBE0": 0.23, "HISS": 0.46, "HSE06, relaxed": 0.76}, "of_which_the_images'_correction_in_r²SCAN_eV": 0.15, "to_add_for_a_free_energy_eV": {"for its H, against 0.05 bar of H₂": {"100 °C": 0.32, "250 °C": 0.44}}}, {"charge": "−1", "searched_as": "a hydroxyl beside two trapped electrons", "starting_structures": "86, of which 6 gave electrons to the conduction band, 13 went to another place or bonding and 1 trapped their charge elsewhere in the film", "hydrogen_is": "a hydroxyl", "hydrogen": [{"nearest_O_Å": 0.966, "next_O_Å": 2.19, "between_those_O_Å": 2.99, "nearest_O's_metals": "Ga at 1.99 Å (5 O), Ga at 2.01 Å (5 O)", "Bader_charge_e": 0.57}], "trapped_electrons": {"of_the_highest_filled_level": "Ga with 3 O has 20% (and gains 0.59 e), Ga with 3 O has 19% (and gains 0.64 e)", "closest_of_those_metals": "Ga–Ga at 2.43 Å, against 3.29 in the perfect film"}, "from_the_chosen_site_Å": 2.35, "film's_change": {"furthest_move": "O by 3.37 Å", "move_over_0.5_Å": "1 O and 1 Ga", "bonds_broken": "2 Ga–O and 1 Zn–O", "bonds_made": "2 Ga–O and 2 Zn–O"}, "atoms_within_3.5_Å_xyz": "H 0.00 0.00 0.00; O 0.19 -0.67 0.67; O 0.24 0.30 -2.16; O -1.56 1.15 1.34; Ga -0.58 -0.11 2.42; Ga 2.05 -0.51 1.40; Ga 0.37 -1.57 -2.07; O 2.78 0.23 -0.12; O -0.79 -2.52 -0.99; Ga -0.77 2.79 0.91; O 1.19 0.48 2.76; Ga -3.02 0.57 0.32; Zn 2.37 2.08 -0.48; Zn -1.15 1.88 -2.35; O 1.01 3.12 0.47; Zn 0.62 -3.28 0.22; O 1.91 -2.40 1.40; Ga -2.51 -2.36 -0.39; O 2.07 -2.14 -1.80", "H's_wavenumbers_cm⁻¹": [3719, 808, 764], "trapped_electrons'_Kohn–Sham_level_eV": {"r²SCAN": -1.23, "HSE06": -2.03, "DD-PBE0": -3.23, "HISS": -2.7, "HSE06, relaxed": -2.0}, "formation_energy_eV": {"r²SCAN": 1.1, "HSE06": 0.88, "DD-PBE0": 0.39, "HISS": 0.72, "HSE06, relaxed": 0.87}, "of_which_the_images'_correction_in_r²SCAN_eV": 0.13, "to_add_for_a_free_energy_eV": {"for its H, against 0.05 bar of H₂": {"100 °C": 0.44}}, "relaxed_at_+1,_in_r²SCAN_at_the_lower_cutoff": {"over_the_form_given_at_+1_eV": 1.07, "film's_furthest_atom_from_its_first_place_Å": 3.44}}], "level_(+1/−1)_from_the_conduction_edge_eV": {"r²SCAN": 0.53, "HSE06": 0.31, "DD-PBE0": -0.24, "HISS": -0.03, "HSE06, relaxed": 0.29}, "that_level_with_each_form_at_−1_eV": {"searched as H⁻ on metal": {"r²SCAN": 0.53, "HSE06": 0.31, "DD-PBE0": -0.24, "HISS": -0.03, "HSE06, relaxed": 0.29}, "searched as a hydroxyl beside two trapped electrons": {"r²SCAN": 0.59, "HSE06": 0.36, "DD-PBE0": -0.16, "HISS": 0.1, "HSE06, relaxed": 0.34}}, "stable_charge_at_the_conduction_edge,_before_any_hop": {"r²SCAN": "+1", "HSE06": "+1", "DD-PBE0": "−1", "HISS": "−1", "HSE06, relaxed": "+1"}, "those_methods_agree_on_it": false, "notes": ["In the second form at −1, the film doesn't go back once the defect is undone, but in r²SCAN stays 1.34 eV over where it began."], "note_on_the_runs": "A run of rough relaxations has up to four, with the time of all and the steps of the longest.", "run_times": ["rough r²SCAN relaxations of a search, in our DFT code, 56 runs (168 to 169 atoms): 75 to 1,499 s each on 4 vCPUs (AMD EPYC, AMD EPYC 9755, Intel Xeon).", "relaxations with a learned potential, and not DFT, 2 runs (169 atoms): 6 to 7 s each on one shared H100.", "r²SCAN relaxation and single point, in our DFT code, 5 runs (168 to 169 atoms): 210 to 520 s each on 8 vCPUs (AMD EPYC, AMD EPYC 9755, Intel Xeon).", "single points in HSE06, DD-PBE0, HISS, with the search for lower states, in our DFT code, 4 runs (168 to 169 atoms): 37 to 51 s each on one H100.", "HSE06 relaxation and single point, in our DFT code, 4 runs (168 to 169 atoms): 20 to 24 s each on one H100.", "r²SCAN force constants by finite differences, in our DFT code, 3 runs (169 atoms): 192 to 822 s each on 8 vCPUs (AMD EPYC, AMD EPYC 9755, Intel Xeon).", "the molecule H₂ in each method, in our DFT code (2 atoms): 56 s on one H200.", "single points in r²SCAN, HSE06, DD-PBE0, HISS, with the search for lower states, in our DFT code (168 atoms): 120 s on one H100.", "single points in HSE06, with the search for lower states, in our DFT code (168 atoms): 36 s on one H100."]}